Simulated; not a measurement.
{"formula": "BaYF5", "space_group": "P2_1/m", "property": "refractive index and optical absorption", "method": {"name": "r²SCAN by independent particles, moved to HSE06's gap, without excitons, local fields, phonons or spin–orbit coupling", "program": "dft", "known_error": "In our tests on 54 crystals with direct gaps over 1.2 eV, it missed the refractive index measured below the gap by 3% on average, while Abbe numbers were about a quarter too high, and absorption near the edge was often only half the measured."}, "notes": ["The onsets rest on HSE06's gap, which is too narrow in such halides, and leave out excitons, which lower a real edge and so take back part of that error. In our tests on five, that gap lay from 1.5 eV under the measured edge of absorption to 0.3 above it.", "The remaining notes are on the crystal's structure and ground state.", "The gap of a halide in r²SCAN is typically 25 to 35% too narrow, by our tests."], "structure": {"cell": {"a": 7.56, "b": 7.556, "c": 7.975, "beta": 91.12}, "sites": [["Ba", "2e", 0.1406, 0.25, 0.0343], ["Ba", "2e", 0.6675, 0.25, 0.763], ["Y", "2e", 0.2127, 0.25, 0.5203], ["Y", "2e", 0.6883, 0.25, 0.2419], ["F", "2e", 0.0225, 0.25, 0.723], ["F", "2e", 0.4843, 0.25, 0.047], ["F", "2e", 0.5146, 0.25, 0.4604], ["F", "2e", 0.9342, 0.25, 0.3895], ["F", "4f", 0.1783, 0.5844, 0.9559], ["F", "4f", 0.2322, 0.0616, 0.316], ["F", "4f", 0.3405, 0.0462, 0.6904]], "relaxed_in": "r²SCAN", "starting_structure": "a calculated one from the Alexandria database"}, "values": {"refractive_index_at_long_wavelengths": 1.51, "electronic_permittivity": 2.28, "refractive_index_at_589_nm": 1.52, "refractive_index_at_589_nm_by_polarisation": {"along b": 1.51, "at 5° from a": 1.51, "nearly perpendicular to the ab plane": 1.53}, "birefringence_at_long_wavelengths": 0.02, "birefringence_at_589_nm": 0.021, "abbe_number": 94, "onset_of_direct_absorption_at_1_per_μm_eV": 9.28, "onset_above_band_gap_eV": 0.44, "onset_of_direct_absorption_at_10_per_μm_eV": 10.15, "direct_absorption_at_589_nm_per_μm": 0, "efficiency_of_an_ideal_solar_cell_0.5_μm_thick_by_direct_absorption_percent": 0.0}, "ground_state": {"method": "r²SCAN", "program": "dft", "energy_above_hull_meV_per_atom": 62, "magnetic_order": "none"}, "notes_on_the_results": {"notes": ["Every transition is moved up by 1.36 eV, which makes the least direct gap 8.87 eV, as in HSE06. The band gap in HSE06 is 8.84 eV, and without phonons nothing is absorbed between the two.", "The transition across r²SCAN's least direct gap, at Γ, is weak: its Kane energy 2|p|²/m is 0.28 eV, as a mean over polarisations. The first transition at that point whose mean Kane energy is 1 eV or more lies 0.45 eV higher.", "Direct absorption that is under 1 per μm, but can still matter in a thick piece, begins at the least direct gap of 8.87 eV.", "Some polarisation reaches 1 per μm at 9.21 eV, and at 9.33 eV all of them do, a spread of 0.11 eV. The first polarisation lies at 24° from a and the last at 15° from c, 80° apart.", "Up to 16 eV, the mean ε₂, smoothed by 0.1 eV, has a peak of 3.6 at 12.6 eV.", "The remaining notes are on the crystal's structure and ground state.", "Another structure of this formula, one from the Materials Project in space group C2/c, lies 54 meV per atom below the crystal."]}, "run_times": {"this_property": ["HSE06 single point with band energies (28 atoms, 16 k-points, bands at 5 k-points): 22 s on 16 vCPUs (AMD EPYC).", "r²SCAN single point with independent-particle optics (28 atoms, 36 k-points, 18-point k-mesh for the optics, 266 bands, k·p interpolation between the k-points): 2.9 min on 4 vCPUs (AMD EPYC).", "r²SCAN single point with independent-particle optics (28 atoms, 36 k-points, 1 k-point for the optics, 114 empty bands): 39 s on 4 vCPUs (AMD EPYC).", "Together these used 20 vCPU-minutes."]}}